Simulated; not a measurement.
{"material": "Cu₃Au(111) on Ti-ended PbTiO₃(100) (tetragonal perovskite structure)", "family": "metal films on oxides and halides", "design": {"metal": "Cu3Au(111)", "substrate": "PbTiO3(100):Ti"}, "interface": "Cu₃Au(111) on Ti-ended PbTiO₃(100) (tetragonal perovskite structure)", "metal_structure": "L1₂", "model": "A clean film on a clean face, at 0 K. It is strained to a common cell with at least six of its atoms to a layer, and never to a smaller one or a multiple of that, even where the two lattices match, so it usually meets the face at many different sites. The work of adhesion is the work to part them, or twice the metal's surface energy if that is less. The contact angle follows from it by the Young–Dupré equation.", "method": "r²SCAN+rVV10 with PAW at 450 eV, in the DFT code. The learned potential PET-MAD searched for the face's reconstruction and the film's placing, and DFT relaxed the lowest that it found, with the ceramic's lower half held and the film's outer layers rigid. There is no dipole correction. Each material's crystal and surface energy, and an insulator's band edges, were calculated once beforehand, and aren't among this design's timed runs.", "check_against_measurements": {"summary": "The work of adhesion was compared with published wetting, mostly read at second hand (Harding 1970, Ogino 1973, Li 1992, Gladkikh 2015, and others). Nearly all is of liquid drops, whose works were divided by 0.78, the median ratio of the liquids' measured tensions to the calculated surface energies. On 46 pairs, changes were 0.73 J/m² off, against 0.84 for predicting none, but changes of substrate alone were no better than predicting none, and Fe, Co and Ni on silica came out about 1 J/m² too low. So the least change is supported only for a change of metal. A single contact angle, fitted to all pairs, does better, at 0.60. Pairs that reacted in the laboratory were left out, though some are allowed here, such as Ti on MgO. The angle was not scored, and the height and the barrier are unchecked. Three pairs that were found later, on Y₂O₃ and BaTiO₃, were missed by 0.4 to 0.6 J/m², and leave those figures nearly as they are. Only 16 of the listed crystals were compared, so the rest are unchecked, as are films of Sb, Bi and compounds.", "properties": {"work of adhesion": {"bar": "missed, with an error in a change of 0.73 J/m² where at most 0.45 was allowed, and 73% of signs right where 80% were needed", "least_change_taken_as_resolved": "0.8 J/m²"}}, "failed": {"a work of adhesion's change between two substrates": "an error in a change of 0.68 J/m², against a bar of 0.45 and 0.60 for predicting no change"}}, "known_limit": "The work to part is the strained film's, while the metal's surface energy is the unstrained one. The contact angle, the cap on the work of adhesion and any interface energy therefore mix the two, and may be biased where the strain changes the film's area by over 5%, as it does in this cell. The size of that bias wasn't calculated.", "warnings": ["This face's ending names its highest atoms, or an ionic crystal's highest cation, which needn't make up its whole outer plane.", "To fit the cell, the film is strained by over 7% in one direction, far more than a thick film would hold. The work to part is that strained film's, while the metal's surface energy, which sets the contact angle and caps the work of adhesion, is the unstrained one.", "A barrier below about 1 eV may be no barrier at all, since r²SCAN's Fermi level stops near its own conduction edge, which lies up to 0.8 eV below HSE06's.", "There is no Hubbard U, and no spin unless the metal is a magnet, so electrons that pass to the oxide's cations are poorly described.", "There is no spin–orbit coupling, which weakens the bonds of metallic bismuth, and lowers the conduction edge of a compound of lead or bismuth.", "The film is perfectly ordered, and none of its elements is let gather at a face. Its contact angle is only formal."], "work_of_adhesion_J_per_m2": 1.08, "work_to_part_J_per_m2": 1.08, "work_to_part_before_sides_relax_J_per_m2": 1.63, "work_to_part_by_PET_MAD_J_per_m2": 0.64, "given_back_as_sides_relax_J_per_m2": {"film": 0.36, "ceramic": 0.19}, "contact_angle_degrees": 110, "metal_surface_energy_J_per_m2": 1.63, "ceramic_surface_energy_mean_of_both_faces_J_per_m2": 1.07, "first_layer_above_highest_ceramic_atom_angstrom": 2.36, "first_layer_to_nearest_ceramic_atom": {"Au–Ti": {"least_angstrom": 2.91, "mean_angstrom": 3.05, "film_atoms": 3, "film_atoms_near_the_least": 2, "near_means_within_angstrom": 0.35}, "Au–O": {"least_angstrom": 2.78, "mean_angstrom": 3.06, "film_atoms": 3, "film_atoms_near_the_least": 1, "near_means_within_angstrom": 0.35}, "Au–Pb": {"least_angstrom": 4.87, "mean_angstrom": 5.1, "film_atoms": 3, "film_atoms_near_the_least": 3, "near_means_within_angstrom": 0.35}, "Cu–Ti": {"least_angstrom": 2.84, "mean_angstrom": 3.15, "film_atoms": 9, "film_atoms_near_the_least": 7, "near_means_within_angstrom": 0.35}, "Cu–O": {"least_angstrom": 1.97, "mean_angstrom": 2.59, "film_atoms": 9, "film_atoms_near_the_least": 5, "near_means_within_angstrom": 0.35}, "Cu–Pb": {"least_angstrom": 4.04, "mean_angstrom": 4.53, "film_atoms": 9, "film_atoms_near_the_least": 5, "near_means_within_angstrom": 0.35}}, "in_the_top_angstrom_of_a_cell_of_the_bare_face": "2 O and 1 Ti", "area_angstrom2": 65.3, "film_principal_strains": [-0.017, -0.0738], "angle_as_laid_between_film_shortest_in_plane_bond_and_face_shortest_repeat_degrees": 0.0, "k_mesh": [4, 3, 1], "electron_barrier_with_HSE06_edges_eV": 0.95, "ceramic_HSE06_gap_on_its_mesh_eV": 2.93, "barrier_range_over_the_middle_atoms_eV": 0.15, "barrier_definition": "The bulk's HSE06 conduction edge, lined up on the electrostatic potential at the slab's middle atoms, less the slab's r²SCAN+rVV10 Fermi level. The range is the span of those atoms' line-ups. That span is between single sites of a thin, relaxed slab, and isn't the mean's error. In 173 test designs the innermost atoms alone moved the mean by at most about 0.25 eV.", "bulk_HSE06_and_r2SCAN_edges_seconds_on_16_CPUs": 9, "crystals": ["PbTiO₃ is indexed in P4mm, with a = 3.874 Å, c = 4.215 Å, as DFT relaxed it. It started from the Crystallography Open Database's entry 2107521, which PET-MAD relaxed first.", "Cu₃Au is indexed in Pm-3m, with a = 3.716 Å, as DFT relaxed it. It started from the Crystallography Open Database's entry 9013496, which PET-MAD relaxed first."], "structure_relaxed_by_PET_MAD": {"cell_angstrom": [[0.0, 8.43, 0.0], [-7.749, -4.215, 0.0], [0.0, 0.0, 30.019]], "elements": ["Ti", "Ti", "Ti", "Ti", "O", "O", "O", "O", "O", "O", "O", "O", "Pb", "Pb", "Pb", "Pb", "O", "O", "O", "O", "Ti", "Ti", "Ti", "Ti", "O", "O", "O", "O", "O", "O", "O", "O", "Pb", "Pb", "Pb", "Pb", "O", "O", "O", "O", "Ti", "Ti", "Ti", "Ti", "O", "O", "O", "O", "O", "O", "O", "O", "Pb", "Pb", "Pb", "Pb", "O", "O", "O", "O", "Cu", "Cu", "Cu", "Cu", "Cu", "Cu", "Cu", "Cu", "Cu", "Au", "Au", "Au", "Cu", "Cu", "Cu", "Cu", "Cu", "Cu", "Cu", "Cu", "Cu", "Au", "Au", "Au", "Cu", "Cu", "Cu", "Cu", "Cu", "Cu", "Cu", "Cu", "Cu", "Au", "Au", "Au", "Cu", "Cu", "Cu", "Cu", "Cu", "Cu", "Cu", "Cu", "Cu", "Au", "Au", "Au"], "positions_angstrom": [[-1.995, 6.456, 15.146], [-1.936, 2.348, 15.075], [-5.757, 2.239, 15.148], [-5.817, -1.864, 15.076], [-1.94, 4.65, 15.183], [-1.894, 0.541, 15.183], [-5.809, 0.434, 15.188], [-5.857, 4.759, 15.183], [-3.866, -1.643, 15.123], [-3.88, 2.572, 15.126], [0.003, 6.777, 15.278], [0.001, 2.605, 15.024], [-3.83, 0.008, 13.252], [-3.916, 4.225, 13.256], [0.004, 0.022, 13.384], [-0.0, 4.259, 13.222], [-1.896, 6.81, 13.261], [-1.968, 2.619, 13.207], [-5.854, 2.596, 13.262], [-5.782, -1.594, 13.207], [-1.922, 6.485, 11.254], [-1.941, 2.262, 11.245], [-5.825, 2.271, 11.255], [-5.808, -1.953, 11.245], [-1.937, 4.723, 11.28], [-1.944, 0.501, 11.281], [-5.813, 0.508, 11.28], [-5.805, 4.716, 11.281], [-3.863, -1.571, 11.289], [-3.885, 2.642, 11.288], [0.0, 6.844, 11.265], [0.001, 2.64, 11.289], [-3.874, -0.023, 9.332], [-3.874, 4.192, 9.332], [0.0, 8.407, 9.332], [0.0, 4.192, 9.332], [-1.937, 6.824, 9.332], [-1.937, 2.609, 9.332], [-5.812, 2.609, 9.332], [-5.812, -1.606, 9.332], [-1.937, 6.447, 7.343], [-1.937, 2.232, 7.343], [-5.812, 2.232, 7.343], [-5.812, -1.983, 7.343], [-1.935, 4.669, 7.339], [-1.935, 0.454, 7.339], [-5.81, 0.454, 7.339], [-5.81, 4.669, 7.339], [-3.874, -1.585, 7.377], [-3.874, 2.63, 7.377], [-7.748, 2.63, 7.377], [-7.748, -1.585, 7.377], [-3.878, -0.216, 5.5], [-3.878, 3.999, 5.5], [-0.003, 8.214, 5.5], [-0.003, 3.999, 5.5], [-1.937, 6.834, 5.501], [-1.937, 2.619, 5.501], [-5.811, 2.619, 5.501], [-5.811, -1.596, 5.501], [-11.636, 8.796, 17.942], [-14.037, 4.469, 17.134], [-9.21, 4.632, 17.106], [-12.925, 2.438, 18.126], [-7.748, 10.825, 17.317], [-10.317, 6.656, 18.128], [-14.034, 0.418, 17.106], [-9.204, 8.686, 17.127], [-11.602, 4.581, 17.948], [-10.236, 2.468, 18.001], [-13.004, 6.683, 17.994], [-7.748, 6.688, 17.829], [-8.992, 10.736, 20.288], [-11.654, 6.43, 20.236], [-14.305, 2.142, 20.239], [-10.311, 4.343, 20.053], [-12.936, 8.56, 20.042], [-7.75, 8.92, 19.122], [-11.594, 2.214, 20.237], [-14.253, 6.52, 20.286], [-8.942, 6.356, 20.241], [-7.749, 4.259, 19.25], [-10.193, 8.518, 20.085], [-13.052, 4.303, 20.084], [-11.625, 3.611, 22.374], [-14.208, 7.826, 22.374], [-9.042, 7.826, 22.374], [-10.334, 9.934, 22.374], [-12.916, 5.719, 22.374], [-7.751, 5.719, 22.374], [-9.042, 3.611, 22.374], [-11.625, 7.826, 22.374], [-14.208, 3.611, 22.374], [-12.916, 1.504, 22.374], [-7.751, 9.934, 22.374], [-10.334, 5.719, 22.374], [-11.625, 9.231, 24.519], [-14.208, 5.016, 24.519], [-9.042, 5.016, 24.519], [-12.916, 2.909, 24.519], [-7.751, 11.339, 24.519], [-10.334, 7.124, 24.519], [-14.208, 0.801, 24.519], [-9.042, 9.231, 24.519], [-11.625, 5.016, 24.519], [-10.334, 2.909, 24.519], [-12.916, 7.124, 24.519], [-7.751, 7.124, 24.519]]}, "structure_relaxed_by_DFT": {"cell_angstrom": [[0.0, 8.43, 0.0], [-7.749, -4.215, 0.0], [0.0, 0.0, 30.019]], "elements": ["Ti", "Ti", "Ti", "Ti", "O", "O", "O", "O", "O", "O", "O", "O", "Pb", "Pb", "Pb", "Pb", "O", "O", "O", "O", "Ti", "Ti", "Ti", "Ti", "O", "O", "O", "O", "O", "O", "O", "O", "Pb", "Pb", "Pb", "Pb", "O", "O", "O", "O", "Ti", "Ti", "Ti", "Ti", "O", "O", "O", "O", "O", "O", "O", "O", "Pb", "Pb", "Pb", "Pb", "O", "O", "O", "O", "Cu", "Cu", "Cu", "Cu", "Cu", "Cu", "Cu", "Cu", "Cu", "Au", "Au", "Au", "Cu", "Cu", "Cu", "Cu", "Cu", "Cu", "Cu", "Cu", "Cu", "Au", "Au", "Au", "Cu", "Cu", "Cu", "Cu", "Cu", "Cu", "Cu", "Cu", "Cu", "Au", "Au", "Au", "Cu", "Cu", "Cu", "Cu", "Cu", "Cu", "Cu", "Cu", "Cu", "Au", "Au", "Au"], "positions_angstrom": [[-1.992, 6.442, 15.12], [-1.937, 2.33, 15.065], [-5.763, 2.227, 15.121], [-5.819, -1.886, 15.064], [-1.934, 4.642, 15.181], [-1.89, 0.527, 15.171], [-5.82, 0.427, 15.182], [-5.864, 4.741, 15.169], [-3.872, -1.662, 15.089], [-3.881, 2.553, 15.09], [-0.003, 6.757, 15.259], [-0.002, 2.587, 14.986], [-3.841, 0.0, 13.26], [-3.913, 4.215, 13.259], [-0.002, 0.013, 13.344], [-0.002, 4.249, 13.23], [-1.89, 6.812, 13.24], [-1.966, 2.631, 13.192], [-5.862, 2.597, 13.24], [-5.786, -1.583, 13.192], [-1.928, 6.484, 11.249], [-1.94, 2.264, 11.244], [-5.823, 2.268, 11.249], [-5.81, -1.951, 11.244], [-1.939, 4.719, 11.265], [-1.942, 0.5, 11.278], [-5.812, 0.504, 11.265], [-5.809, 4.715, 11.279], [-3.864, -1.579, 11.277], [-3.886, 2.636, 11.277], [-0.001, 6.846, 11.25], [-0.001, 2.632, 11.276], [-3.874, -0.023, 9.332], [-3.874, 4.192, 9.332], [0.0, 8.407, 9.332], [0.0, 4.192, 9.332], [-1.937, 6.824, 9.332], [-1.937, 2.609, 9.332], [-5.812, 2.609, 9.332], [-5.812, -1.606, 9.332], [-1.937, 6.447, 7.343], [-1.937, 2.232, 7.343], [-5.812, 2.232, 7.343], [-5.812, -1.983, 7.343], [-1.935, 4.669, 7.339], [-1.935, 0.454, 7.339], [-5.81, 0.454, 7.339], [-5.81, 4.669, 7.339], [-3.874, -1.585, 7.377], [-3.874, 2.63, 7.377], [-7.748, 2.63, 7.377], [-7.748, -1.585, 7.377], [-3.878, -0.216, 5.5], [-3.878, 3.999, 5.5], [-0.003, 8.214, 5.5], [-0.003, 3.999, 5.5], [-1.937, 6.834, 5.501], [-1.937, 2.619, 5.501], [-5.811, 2.619, 5.501], [-5.811, -1.596, 5.501], [-11.651, 8.779, 17.906], [-14.043, 4.454, 17.128], [-9.228, 4.614, 17.094], [-12.938, 2.423, 18.108], [-7.757, 10.819, 17.297], [-10.329, 6.637, 18.111], [-14.035, 0.4, 17.09], [-9.223, 8.668, 17.132], [-11.617, 4.564, 17.897], [-10.244, 2.451, 17.977], [-13.022, 6.667, 17.981], [-7.758, 6.67, 17.761], [-9.0, 10.726, 20.247], [-11.664, 6.432, 20.201], [-14.316, 2.154, 20.198], [-10.315, 4.35, 20.014], [-12.946, 8.56, 20.027], [-7.756, 8.861, 19.154], [-11.597, 2.217, 20.195], [-14.263, 6.508, 20.244], [-8.943, 6.371, 20.196], [-7.755, 4.264, 19.242], [-10.216, 8.521, 20.052], [-13.043, 4.304, 20.05], [-11.615, 3.61, 22.323], [-14.198, 7.825, 22.323], [-9.032, 7.825, 22.323], [-10.324, 9.932, 22.323], [-12.906, 5.717, 22.323], [-7.741, 5.717, 22.323], [-9.032, 3.61, 22.323], [-11.615, 7.825, 22.323], [-14.198, 3.61, 22.323], [-12.906, 1.502, 22.323], [-7.74, 9.932, 22.323], [-10.324, 5.717, 22.323], [-11.615, 9.23, 24.468], [-14.198, 5.015, 24.468], [-9.032, 5.015, 24.468], [-12.906, 2.907, 24.468], [-7.74, 11.337, 24.468], [-10.324, 7.122, 24.468], [-14.198, 0.8, 24.468], [-9.032, 9.23, 24.468], [-11.615, 5.015, 24.468], [-10.324, 2.907, 24.468], [-12.906, 7.122, 24.468], [-7.741, 7.122, 24.468]]}, "run_times": ["search of a film's placings with PET-MAD (108 atoms): 102 s on 16 vCPUs (Intel Xeon).", "r²SCAN+rVV10 relaxation of a slab, 5 runs (48 to 108 atoms): 86 to 1,167 s each on 16 vCPUs (AMD EPYC, Intel Xeon).", "r²SCAN+rVV10 levels of a slab (108 atoms): 239 s on 16 vCPUs (AMD EPYC)."]}